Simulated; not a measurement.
{"formula": "BiAsO3", "space_group": "P2_1/c", "property": "orbital make-up of the electronic states", "method": {"name": "r²SCAN, with Löwdin's projections of the states", "program": "our DFT code", "known_error": "In our tests on 61 crystals, our DFT code and VASP agreed within 0.05 eV on a centre and 1 point on a share nine times in ten, but another choice of orbitals often changes a share by 10 to 60% of itself, and typically moves a centre by 0.1 eV, or by 0.3 for an early metal's d and 0.7 for a metal's p."}, "notes": ["Our DFT code projects the states on free atoms' orbitals, made orthogonal by Löwdin's method, and our own script averages over energy, so counts and shares are approximate.", "A shell's centre is the mean energy of the middle 80% of its filled states, over all its element's atoms, and its marks are the means around their 10% and 90% points. Its count includes its share of the bonds, so a formally empty shell has one too.", "What a shell has below the lowest energy that is counted, as in the 2s bands of N, O and F, is left out, so its count can be short.", "Energies are from the valence-band top, and states are counted down to −12 eV, or −17 for Bi 6s and As 4s. A shell may have gaps between its marks, so its centre is a mean and needn't be a level. Weight in a distant band can pull a mark far out, and the centre too.", "The shares of the highest filled and the lowest empty state are means over any states that are degenerate with them. Those within 0.3 eV can differ, since a flatter band nearby can outweigh that state.", "The rest of the states lies in shells that aren't named, such as most elements' outer s, or in no orbital, as between the atoms.", "These states are calculated without spin–orbit coupling, which would split Bi 6p.", "The remaining notes are on the crystal's structure and ground state.", "With spin–orbit coupling a gap in r²SCAN is usually too narrow, so it needn't be nearer the real one than the gap without."], "values": {"filled_shells": {"Bi 6s": {"electrons_per_atom": 1.8, "centre_eV": -8.85, "lower_mark_eV": -11.1, "upper_mark_eV": -2.0}, "Bi 6p": {"electrons_per_atom": 1.4, "centre_eV": -4.08, "lower_mark_eV": -6.6, "upper_mark_eV": -1.4}, "As 4s": {"electrons_per_atom": 1.2, "centre_eV": -7.14, "lower_mark_eV": -10.9, "upper_mark_eV": -0.6}, "As 4p": {"electrons_per_atom": 1.8, "centre_eV": -4.07, "lower_mark_eV": -6.3, "upper_mark_eV": -0.7}, "O 2p": {"electrons_per_atom": 5.0, "centre_eV": -3.24, "lower_mark_eV": -7.0, "upper_mark_eV": -1.3}}, "shares_within_0.3_eV_of_the_valence_band_top_percent": {"O 2p": 59, "As 4p": 14, "As 4s": 14, "Bi 6s": 5, "Bi 6p": 5, "the rest": 3}, "shares_within_0.3_eV_of_the_conduction_band_bottom_percent": {"Bi 6p": 60, "O 2p": 14, "As 4p": 10, "As 4s": 2, "the rest": 14}, "shares_of_the_highest_filled_state_percent": {"O 2p": 63, "As 4s": 13, "As 4p": 12, "Bi 6s": 5, "Bi 6p": 5, "the rest": 3}, "shares_of_the_lowest_empty_state_percent": {"Bi 6p": 59, "O 2p": 14, "As 4p": 9, "As 4s": 2, "the rest": 15}}, "structure": {"cell": {"a": 6.751, "b": 7.445, "c": 7.624, "beta": 122.77}, "sites": [["Bi", "4e", 0.2151, 0.2107, 0.325], ["As", "4e", 0.2718, 0.6234, 0.1522], ["O", "4e", 0.0274, 0.7299, 0.5681], ["O", "4e", 0.2125, 0.0024, 0.8157], ["O", "4e", 0.4885, 0.2582, 0.1727]], "relaxed_in": "r²SCAN", "starting_structure": "a calculated one from the Alexandria database"}, "ground_state": {"method": "r²SCAN", "program": "our DFT code", "energy_above_hull_meV_per_atom": 52, "magnetic_order": "none"}, "notes_on_the_results": {"notes": ["The remaining notes are on the crystal's structure and ground state.", "The crystal lies 52 meV per atom above another structure of this formula, one built by analogy with a form of SbAsO₃, in space group P2_1/c too but with its atoms arranged differently.", "Without spin–orbit coupling, a wide gap in r²SCAN of an oxide of Bi is typically within about 10% of the measured edge of absorption."]}, "run_times": {"this_property": ["Our DFT code, r²SCAN single point with density of states (20 atoms, 4×4×4 k-mesh, 648-point k-mesh for the density of states): 56 s on 16 vCPUs (AMD EPYC)."]}}